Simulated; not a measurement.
{"material": "amorphous SiO₂/largely crystalline HfO₂ with an oxide layer of 50% Gd and 50% Sm, at 3.6×10¹⁴ cations/cm²", "family": "thinner and thicker dipole layers between amorphous silica and largely crystalline hafnia", "design": {"dopant": "Sm", "codopant": "Gd", "share": 50, "cations": 4}, "added_cations_1e14_per_cm2": {"Gd": 1.81, "Sm": 1.81}, "method": "Learned potentials made this structure. NEP89 quenched the two films, and PET-MAD relaxed them, and then, with every mass set to 25 u, melted the middle of the stack at 5000 K, held it at 3200 K for 4.5 ps, cooled it to 1400 K in 9 ps and then to 100 K, and relaxed it. r²SCAN in VASP at 420 eV (PAW, Γ point, dipole correction) then relaxed it for up to 12 steps, towards 0.12 eV/Å. Atoms tagged 0 stayed where the potentials put them, and those tagged 2 moved as one body. A threshold shift is the vacuum step of a blank, which is the same stack with a layer of HfO₂, less this stack's. The learned potential is poor for open 4f shells, so it melted Y in place of Gd, and only the DFT relaxation tells the two apart. There Gd is trivalent, with its 4f electrons held in the core, so their levels are left out of the gap. The learned potential is poor for open 4f shells, so it melted Y in place of Sm, and only the DFT relaxation tells the two apart. There Sm is trivalent, with its 4f electrons held in the core, so their levels are left out of the gap. Our DFT code has no PAW file of Eu, Gd or Yb with 4f in the core, so VASP calculated these cells. The undoped ones are our DFT code's. The blank's layer has as many cations as this one. What HSE06 adds to the blank is taken from a blank with eight. No cell was tested for whether bonds still join the silica to the hafnia.", "check_against_measurements": "At this dose the method failed its check. With La, Al and Y, mean shifts from the blank were 0.165 V off, where predicting no shift gives 0.166, though the three came out in the measured order. From the stack with no layer, which wasn't the check's zero, they were 0.05 V off. The measured values were interpolated or scaled from other doses, and the other elements and quantities are unchecked at this one. Measured with Gd alone, in other stacks: about −0.35 V from a cap of unknown dose, though +0.11 V without the gate's silicon overlayer (Caraveo-Frescas et al., Applied Physics Letters, 2012). No measured shift was compared for Sm.", "limits": "There is no silicon channel, gate metal or fixed charge, and the layer was put at the interface by hand. The potentials have no explicit long-range electrostatics. PET-MAD's energies favour large dipoles more than r²SCAN's do, so it probably exaggerates differences between layers. The slab's free faces can set its gap. The melt's height is fixed by an assumed volume for each oxide, which the added thickness mostly repeats.", "note": "This is one small glass. Its step scatters from glass to glass by 0.6 to 1.2 V, depending on the layer, so only the mean of many is a prediction. A state's shares are of its weight inside VASP's PAW spheres, and another division would give other shares.", "caution": "Some of these results are doubtful; see the notes after them.", "zero_of_the_shifts": "The blank only adds HfO₂ to HfO₂, which should shift nothing, yet its vacuum step lies 0.21 ± 0.05 V from that of the stack with no layer, for an unknown cause. So the zero of these shifts is unsure by about that much, and those from the blank were mostly more negative than the measured ones.", "threshold_shift_of_all_cells_V": {"mean": -0.301, "standard_error": 0.076, "cells": 128, "mean_from_the_stack_with_no_layer": -0.088}, "r2SCAN": {"vacuum_step_hafnia_less_silica_eV": -1.981, "slab_gap_eV": 4.032, "highest_filled_state_shares": {"O": 0.95, "Si": 0.0, "Hf": 0.01, "Gd": 0.01, "Sm": 0.03}, "lowest_empty_state_shares": {"O": 0.13, "Si": 0.0, "Hf": 0.87, "Gd": 0.0, "Sm": 0.0}, "threshold_shift_V": 0.71, "largest_force_left_eV_per_angstrom": 0.076, "dopants": {"Gd": {"effective_coordination_number": 4.57, "oxygen_bond_angstrom": 2.249, "share_of_its_oxygens_on_Si": 0.6, "share_of_its_oxygens_on_Hf": 0.6}, "Sm": {"effective_coordination_number": 5.57, "oxygen_bond_angstrom": 2.332, "share_of_its_oxygens_on_Si": 0.45, "share_of_its_oxygens_on_Hf": 0.64}}, "Si_O_Si_bridges": 39, "oxygens_on_one_Si": 18, "O_O_bonds": 0}, "structure_from_the_learned_potentials": {"cell_angstrom": [10.5, 10.5, 28.0], "elements": "O Si O O O Si Si Si Si O O Si O O O O Si O O O O O O Si O Si O O O O O Si O O O O Si O O Si O O Si O Si Si O O O Si Si Si Si O Si Si O Si O O O Si Si O O O O O O O O O O Hf O O O Hf Hf Hf O O O Hf O O O O Hf Hf Hf Hf O Hf Hf O O O O O Hf Hf O O O Hf Hf Hf O O O O O O O Hf O O O O O O O Hf O O Hf Hf Hf O O Hf O O O O Hf O O O O O O Hf O O O Gd O O O Sm Sm Gd", "tags": "1001110111111100000110001101011101111010101110000101000111010000011100012222111221212111111121221122212122212222111211122112121221112211221122121111111111", "positions_angstrom": [[4.512, 9.245, 11.905], [4.524, 10.298, 5.849], [1.972, 4.996, 6.395], [3.336, 10.469, 9.91], [2.107, 5.379, 10.67], [3.456, 2.83, 12.178], [3.104, 3.962, 6.965], [0.918, 8.804, 12.023], [5.884, 9.142, 10.992], [0.956, 8.54, 10.397], [5.144, 1.79, 15.29], [1.785, 8.134, 17.741], [3.858, 1.271, 12.175], [7.329, 2.52, 10.021], [4.598, 0.019, 7.487], [3.506, 0.895, 5.186], [0.924, 6.164, 6.86], [7.426, 4.479, 6.242], [9.435, 8.549, 8.559], [10.411, 1.974, 14.205], [6.695, 0.033, 11.169], [1.912, 10.171, 6.79], [0.801, 6.593, 8.429], [9.848, 1.529, 6.193], [7.581, 10.076, 14.036], [6.026, 6.074, 11.459], [3.828, 8.836, 5.625], [8.825, 1.499, 11.921], [4.62, 3.964, 6.298], [1.904, 3.044, 12.648], [4.669, 5.894, 10.576], [10.45, 7.573, 9.466], [3.237, 8.404, 8.143], [4.418, 3.503, 13.275], [5.975, 5.962, 13.072], [6.626, 7.726, 11.412], [3.392, 10.389, 11.531], [7.57, 10.186, 7.442], [9.03, 5.744, 13.137], [2.565, 8.672, 6.669], [9.962, 8.989, 12.642], [9.697, 3.078, 6.6], [9.547, 5.262, 14.624], [8.714, 4.11, 15.383], [5.605, 2.974, 14.228], [2.15, 1.126, 6.069], [9.974, 0.565, 7.506], [9.91, 5.659, 6.476], [6.497, 2.114, 6.829], [3.462, 4.864, 10.034], [7.138, 0.727, 6.259], [7.86, 1.145, 10.727], [8.919, 4.444, 6.948], [8.658, 4.427, 8.566], [4.135, 9.626, 8.772], [7.336, 4.07, 9.492], [5.449, 8.98, 9.452], [1.101, 3.033, 14.089], [6.092, 4.233, 8.444], [2.011, 10.021, 12.299], [2.488, 2.455, 6.964], [8.942, 10.105, 8.324], [6.124, 3.7, 6.901], [1.508, 7.546, 6.186], [8.492, 1.073, 5.414], [7.12, 5.105, 10.729], [8.771, 0.282, 9.735], [9.752, 6.684, 10.6], [3.309, 4.565, 8.43], [6.03, 0.002, 5.313], [0.724, 1.404, 5.336], [3.776, 3.402, 10.716], [3.575, 2.737, 20.996], [5.325, 3.854, 21.278], [0.078, 5.264, 20.796], [5.318, 5.224, 22.747], [4.608, 9.524, 14.922], [7.088, 10.324, 18.685], [8.932, 2.79, 17.058], [7.078, 1.27, 22.387], [7.076, 0.014, 20.805], [0.5, 7.192, 17.901], [1.824, 10.474, 22.759], [6.289, 10.467, 15.524], [7.073, 7.988, 20.988], [7.208, 7.363, 15.155], [2.174, 8.729, 16.278], [9.82, 6.684, 15.327], [5.704, 6.137, 15.15], [3.795, 5.495, 18.597], [3.033, 8.417, 14.526], [10.261, 0.088, 18.518], [3.564, 5.264, 20.796], [8.534, 1.403, 13.859], [8.829, 3.852, 21.28], [8.822, 5.227, 22.748], [1.704, 9.416, 18.854], [5.221, 4.044, 19.179], [8.831, 10.475, 22.757], [5.326, 10.475, 22.76], [5.323, 9.105, 21.288], [1.838, 3.16, 17.256], [3.572, 0.013, 20.804], [1.681, 7.621, 12.929], [0.078, 2.737, 20.998], [3.569, 6.516, 22.381], [1.826, 3.855, 21.284], [10.378, 5.426, 18.685], [0.077, 0.015, 20.8], [0.072, 7.989, 20.991], [5.329, 2.417, 22.807], [1.818, 7.668, 22.811], [7.974, 1.454, 15.854], [3.34, 1.957, 17.925], [5.386, 9.301, 19.241], [3.577, 1.268, 22.387], [5.663, 0.915, 17.626], [8.902, 4.0, 19.15], [8.554, 6.364, 18.296], [1.828, 2.417, 22.814], [5.323, 7.665, 22.809], [3.586, 4.338, 17.023], [10.16, 9.652, 16.89], [7.07, 6.518, 22.376], [0.081, 4.268, 17.112], [7.068, 5.263, 20.792], [5.113, 2.868, 17.122], [8.824, 9.105, 21.284], [0.078, 1.266, 22.388], [7.1, 9.343, 16.94], [2.091, 2.843, 15.324], [7.065, 5.09, 18.658], [7.08, 2.738, 20.994], [8.819, 7.667, 22.808], [6.902, 2.511, 13.453], [1.872, 4.473, 19.032], [1.821, 9.105, 21.284], [3.571, 7.988, 20.997], [5.657, 6.024, 17.51], [0.378, 1.812, 17.66], [1.822, 5.225, 22.758], [8.827, 2.418, 22.814], [8.779, 9.215, 19.177], [0.071, 6.519, 22.381], [3.076, 7.3, 18.254], [3.865, 6.773, 14.931], [7.043, 3.437, 17.528], [0.586, 5.742, 12.023], [0.513, 4.583, 14.088], [5.745, 4.132, 15.375], [8.534, 1.246, 18.493], [8.251, 7.808, 13.236], [8.874, 7.948, 16.805], [3.745, 10.449, 18.533]]}, "structure_after_r2SCAN": {"cell_angstrom": [10.5, 10.5, 28.0], "elements": "O Si O O O Si Si Si Si O O Si O O O O Si O O O O O O Si O Si O O O O O Si O O O O Si O O Si O O Si O Si Si O O O Si Si Si Si O Si Si O Si O O O Si Si O O O O O O O O O O Hf O O O Hf Hf Hf O O O Hf O O O O Hf Hf Hf Hf O Hf Hf O O O O O Hf Hf O O O Hf Hf Hf O O O O O O O Hf O O O O O O O Hf O O Hf Hf Hf O O Hf O O O O Hf O O O O O O Hf O O O Gd O O O Sm Sm Gd", "tags": "1001110111111100000110001101011101111010101110000101000111010000011100012222111221212111111121221122212122212222111211122112121221112211221122121111111111", "positions_angstrom": [[4.544, 9.227, 11.892], [4.524, 10.298, 5.849], [1.972, 4.996, 6.395], [3.337, 10.463, 9.914], [2.137, 5.377, 10.646], [3.47, 2.804, 12.123], [3.104, 3.962, 6.965], [0.929, 8.825, 12.008], [5.905, 9.132, 10.965], [0.985, 8.546, 10.387], [5.108, 1.794, 15.217], [1.702, 8.08, 17.699], [3.912, 1.257, 12.159], [7.315, 2.498, 9.983], [4.598, 0.019, 7.487], [3.506, 0.895, 5.186], [0.924, 6.164, 6.86], [7.426, 4.479, 6.242], [9.435, 8.549, 8.559], [10.436, 1.831, 14.113], [6.711, 0.02, 11.164], [1.912, 10.171, 6.79], [0.801, 6.593, 8.429], [9.848, 1.529, 6.193], [7.56, 10.07, 13.969], [6.012, 6.06, 11.398], [3.828, 8.836, 5.625], [8.833, 1.54, 11.886], [4.62, 3.964, 6.298], [1.905, 2.963, 12.565], [4.675, 5.901, 10.5], [10.461, 7.588, 9.462], [3.237, 8.404, 8.143], [4.389, 3.516, 13.231], [5.91, 5.94, 13.006], [6.617, 7.692, 11.339], [3.43, 10.376, 11.53], [7.57, 10.186, 7.442], [8.984, 5.52, 13.011], [2.565, 8.672, 6.669], [9.983, 9.074, 12.618], [9.697, 3.078, 6.6], [9.506, 5.09, 14.501], [8.706, 3.912, 15.252], [5.589, 2.975, 14.161], [2.15, 1.126, 6.069], [9.974, 0.565, 7.506], [9.91, 5.659, 6.476], [6.497, 2.114, 6.829], [3.484, 4.855, 10.007], [7.138, 0.727, 6.259], [7.86, 1.143, 10.707], [8.919, 4.444, 6.948], [8.658, 4.427, 8.566], [4.135, 9.626, 8.772], [7.337, 4.052, 9.479], [5.459, 8.988, 9.431], [1.108, 2.909, 14.009], [6.092, 4.233, 8.444], [2.06, 10.006, 12.318], [2.488, 2.455, 6.964], [8.942, 10.105, 8.324], [6.124, 3.7, 6.901], [1.508, 7.546, 6.186], [8.492, 1.073, 5.414], [7.118, 5.08, 10.718], [8.776, 0.263, 9.742], [9.76, 6.736, 10.64], [3.309, 4.565, 8.43], [6.03, 0.002, 5.313], [0.724, 1.404, 5.336], [3.805, 3.39, 10.675], [3.497, 2.696, 20.861], [5.247, 3.813, 21.142], [0.0, 5.223, 20.66], [5.24, 5.184, 22.611], [4.533, 9.585, 14.907], [7.014, 10.293, 18.572], [8.878, 2.716, 17.003], [7.0, 1.23, 22.252], [6.998, -0.027, 20.67], [0.455, 7.084, 17.771], [1.746, 10.434, 22.624], [6.271, 10.488, 15.426], [6.994, 7.947, 20.853], [7.116, 7.315, 15.061], [2.237, 8.797, 16.329], [9.744, 6.553, 15.148], [5.615, 6.125, 15.05], [3.719, 5.432, 18.486], [2.976, 8.493, 14.508], [10.205, 0.038, 18.447], [3.485, 5.224, 20.661], [8.526, 1.38, 13.803], [8.751, 3.812, 21.145], [8.744, 5.186, 22.612], [1.594, 9.313, 18.849], [5.154, 4.003, 19.061], [8.752, 10.434, 22.622], [5.248, 10.434, 22.625], [5.245, 9.064, 21.152], [1.793, 3.074, 17.163], [3.494, -0.028, 20.668], [1.657, 7.637, 12.939], [-0.0, 2.697, 20.863], [3.491, 6.475, 22.246], [1.748, 3.814, 21.149], [10.323, 5.331, 18.56], [-0.001, -0.026, 20.664], [-0.007, 7.948, 20.856], [5.251, 2.377, 22.672], [1.74, 7.627, 22.676], [7.931, 1.397, 15.79], [3.295, 1.882, 17.812], [5.329, 9.255, 19.116], [3.499, 1.227, 22.252], [5.636, 0.913, 17.534], [8.841, 3.93, 19.033], [8.507, 6.263, 18.19], [1.75, 2.376, 22.679], [5.245, 7.624, 22.674], [3.512, 4.277, 16.922], [10.222, 9.586, 16.825], [6.992, 6.477, 22.241], [0.033, 4.184, 16.994], [6.99, 5.223, 20.656], [5.058, 2.836, 17.033], [8.745, 9.065, 21.148], [-0.001, 1.225, 22.252], [7.016, 9.333, 16.831], [2.089, 2.715, 15.254], [6.995, 5.037, 18.541], [7.001, 2.698, 20.858], [8.741, 7.626, 22.673], [6.872, 2.464, 13.399], [1.8, 4.394, 18.924], [1.743, 9.065, 21.149], [3.493, 7.947, 20.862], [5.576, 5.972, 17.421], [0.338, 1.748, 17.604], [1.744, 5.185, 22.622], [8.749, 2.377, 22.679], [8.703, 9.172, 19.052], [-0.007, 6.478, 22.246], [2.992, 7.228, 18.197], [3.812, 6.852, 14.861], [6.991, 3.396, 17.421], [0.634, 5.695, 12.019], [0.508, 4.453, 14.038], [5.724, 4.135, 15.304], [8.488, 1.183, 18.397], [8.299, 7.693, 13.121], [8.812, 7.9, 16.69], [3.669, 10.293, 18.247]]}, "notes_on_the_results": {"known_limit": "Where our DFT code holds a lanthanide's 4f shell in the core, it uses pslibrary's PAW files with an added f projector. That projector was set by agreement with VASP, so a repeat in VASP isn't wholly independent. "}, "run_times": ["melt and quench of 2 cells with the learned potential PET-MAD, 64 runs (154 atoms): 2,703 to 4,880 s each on 4 vCPUs (AMD EPYC).", "r²SCAN relaxation in VASP, 128 runs (154 atoms): 825 to 3,685 s each on 16 vCPUs (AMD EPYC, Intel Xeon).", "HSE06 single point in VASP, 4 runs (154 atoms): 1,452 to 1,565 s each on 16 vCPUs (AMD EPYC)."]}